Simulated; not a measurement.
{"formula": "ZrPd6Au5", "space_group": "Cmmm", "property": "electric field gradients and quadrupole couplings", "method": {"name": "r²SCAN", "program": "our DFT code", "known_error": "These runs use's own PAW data, which differ from the ground state's."}, "notes": ["The gradients are for atoms at rest. Vzz is the tensor's principal value of largest size. A coupling is the size of eQVzz/h, for the isotope's tabulated quadrupole moment Q (Stone, IAEA, INDC(NDS)-0833, 2021). A site's number counts its element's sites in the structure's order.", "Spin–orbit coupling is left out, which can move the gradients at and beside Au. In our tests it moved some heavy elements' by next to nothing, and Bi's in Bi₂Se₃ by over half."], "caution": "Some of these results are doubtful; see the notes after them.", "structure": {"cell": {"a": 4.12, "b": 12.295, "c": 7.747}, "sites": [["Zr", "2a", 0, 0, 0], ["Pd", "4l", 0, 0.5, 0.243], ["Pd", "8n", 0, 0.1648, 0.2477], ["Au", "2d", 0, 0, 0.5], ["Au", "4i", 0, 0.3327, 0], ["Au", "4j", 0, 0.3353, 0.5]], "relaxed_in": "r²SCAN", "starting_structure": "a calculated one from the Alexandria database"}, "values": {"sites": {"Zr": {"Vzz_1e21_V_per_m2": -1.42, "asymmetry": 0.06, "isotope": "91Zr", "quadrupole_coupling_size_MHz": 6.04, "highest_NQR_line_MHz": 1.81}, "Pd1": {"Vzz_1e21_V_per_m2": -6.43, "asymmetry": 0.18, "isotope": "105Pd", "quadrupole_coupling_size_MHz": 103, "highest_NQR_line_MHz": 30.6}, "Pd2": {"Vzz_1e21_V_per_m2": 6.25, "asymmetry": 0.21, "isotope": "105Pd", "quadrupole_coupling_size_MHz": 99.8, "highest_NQR_line_MHz": 29.7}, "Au1": {"Vzz_1e21_V_per_m2": -3.63, "asymmetry": 0.46, "Vzz_axis": "along b", "isotope": "197Au", "quadrupole_coupling_size_MHz": 48.0, "highest_NQR_line_MHz": 24.8}, "Au2": {"Vzz_1e21_V_per_m2": -8.92, "asymmetry": 0.15, "Vzz_axis": "along c", "isotope": "197Au", "quadrupole_coupling_size_MHz": 118, "highest_NQR_line_MHz": 59.2}, "Au3": {"Vzz_1e21_V_per_m2": 3.37, "asymmetry": 0.22, "Vzz_axis": "along b", "isotope": "197Au", "quadrupole_coupling_size_MHz": 44.6, "highest_NQR_line_MHz": 22.5}}}, "ground_state": {"method": "r²SCAN", "program": "our DFT code", "energy_above_hull_meV_per_atom": 0, "magnetic_order": "none"}, "notes_on_the_results": {"notes": ["At Au1, a coarser mesh of k-points changes the gradient by 6%.", "At Au3, a coarser mesh of k-points changes the gradient by 5%.", "By Löwdin's projections in our DFT code, Au1's d orbitals hold 9.75 electrons, and dxy + dx²−y² − (dxz + dyz)/2 − dz² is +0.01, with z along the axis of Vzz; Au2's d orbitals hold 9.66 electrons, and dxy + dx²−y² − (dxz + dyz)/2 − dz² is −0.03, with z along the axis of Vzz; Au3's d orbitals hold 9.75 electrons, and dxy + dx²−y² − (dxz + dyz)/2 − dz² is 0.00, with z along the axis of Vzz. These counts move charge from anions to cations, so they compare only between sites with like neighbours, and to about 0.03 electron. A positive imbalance makes Vzz more positive, but uneven p orbitals, which aren't counted, often outweigh it.", "The gradient at Pd1 and Pd2 is what is left of large parts that cancel. In our repeats of gradients over 0.3 × 10²¹ V/m² that passed our other checks, our DFT code's and VASP's sizes differed by over a quarter at 3 of 36 sites of Pd.", "The gradient at Au1, Au2 and Au3 is less sure than the known error says. Those of linear gold(I) were 11 to 38% too small, and those of square-planar gold(III) up to 1.9 mm/s off, most of all where the measured one is near zero.", "At Zr, Pd1 and Pd2, a coarser mesh of k-points may change the gradient by up to a quarter, or by 0.04 × 10²¹ V/m² where it is small."]}, "run_times": {"this_property": ["Our DFT code, r²SCAN single point with electric field gradients (12 atoms, 960 k-points): 76 s on 4 vCPUs (Intel Xeon).", "Our DFT code, r²SCAN single point with electric field gradients on a coarser k-mesh as a check (12 atoms, 432 k-points): 33 s on 4 vCPUs (Intel Xeon).", "Our DFT code, r²SCAN single point (12 atoms, 432 k-points): 70 s on 4 vCPUs (AMD EPYC).", "Together these used 12 vCPU-minutes."]}}